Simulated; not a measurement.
{"formula": "Li2SiO3", "space_group": "Cmc2_1", "property": "an insulator's quasiparticle gap, as photoemission measures it", "method": {"name": "G₀W₀, starting from the crystal as relaxed in r²SCAN", "program": "dft", "settings": {"start": "PBE"}, "as_run": ["G₀W₀ from PBE, by the DFT code, on the structure that r²SCAN relaxed in the DFT code, with the screening's full dependence on frequency and without spin–orbit coupling or phonons."], "by_quantity": ["band gap, least direct gap: G₀W₀ from PBE"], "in_general": "One step of many-body perturbation theory corrects a starting functional's band edges for screened exchange and correlation. Excitons, phonons and spin–orbit coupling, which usually lower absorption edges, are left out. Started from r²SCAN it averaged 0.1 eV above 24 simple solids' measured gaps, and started from HSE06 0.3, scattering by 0.2. From r²SCAN, shallow filled d levels left gaps too narrow, by 1.4 eV in CuCl and 0.5 in ZnO, probably partly because our basis is incomplete. The DFT code calculates the quasiparticle levels. Our own scripts extrapolate them in plane waves and k-points, interpolate the corrections onto the crystal's denser bands, and for heavy atoms may estimate spin–orbit coupling from its effect in r²SCAN.", "caveats": ["One step of GW depends on its start. From PBE it usually leaves gaps too narrow, most with shallow filled d levels, or where it more than doubles PBE's gap."]}, "notes": ["G₀W₀ from PBE, by the DFT code, on the structure that r²SCAN relaxed in the DFT code, with the screening's full dependence on frequency and without spin–orbit coupling or phonons."], "structure": {"cell": {"a": 9.354, "b": 5.364, "c": 4.665}, "sites": [["Li", "8b", 0.1741, 0.1562, 0], ["Si", "4a", 0, 0.3282, 0.4959], ["O", "4a", 0, 0.3844, 0.8503], ["O", "8b", 0.1452, 0.1902, 0.4127]], "relaxed_in": "r²SCAN", "starting_structure": "a measured one from the Crystallography Open Database"}, "values": {"band_gap_by_G₀W₀_from_PBE_in_eV": 8.63, "least_direct_gap_by_G₀W₀_from_PBE_in_eV": 8.99, "excess_of_the_least_direct_gap_over_the_band_gap_by_G₀W₀_from_PBE_in_eV": 0.36}, "notes_on_the_results": {"notes": ["Band gap by G₀W₀: 8.63 eV, indirect, from the zone-boundary point k = (0, 0, 0.5) to Γ. The least direct gap is 8.99 eV, at Γ. Here k is in the reciprocal axes of the conventional cell.", "In PBE, G₀W₀'s two edge states lie 5.40 eV apart. With bare exact exchange in place of PBE's exchange and correlation they would lie 15.8 eV apart, so screening takes back 7.2 eV. The quasiparticles' weights Z are 0.80 at the top and 0.86 at the bottom.", "Convergence: 64 k-points, with the screening and the empty bands cut off at 100 eV, give an unconverged 8.02 eV. Extrapolating the mesh, from 32 and 64 points, changes that by −0.01 eV. Extrapolating the basis, by runs with harder PAW files and cutoffs of up to 260 eV on a coarser mesh, and by a remainder that is fitted to higher cutoffs in small cells, changes it by +0.63 eV. The numerical error is about ±0.09 eV, mostly from the basis."], "on_the_method": {"caveats": ["The numerical error is about ±0.09 eV, mostly from the basis."], "uncertainty_of_the_calculation": {"band gap": "0.09 eV"}}}, "run_times": {"this_calculation": ["G₀W₀@PBE quasiparticle energies with their ground state, 6 runs (12 atoms): from 17 s (2×2×2 k-mesh, 294 bands, 100 eV screening cutoff) to 4.8 min (2×2×2 k-mesh, 1,142 bands, 260 eV screening cutoff) on 4 vCPUs (AMD EPYC), summing to 13 min.", "r²SCAN single point with band energies (12 atoms, 96 k-points, bands at 14 k-points): 7 s on 4 vCPUs (AMD EPYC).", "Together these used 52 vCPU-minutes."]}}